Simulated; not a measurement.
{"property": "XPS core-level shifts at a defect", "host": "orthorhombic Si₂N₂O", "formula": "Si2N2O", "space_group": "Cmc2_1", "defect": "a vacancy of O next to an interstitial H", "symbol": "v_O–H_i(+1)", "charge": 1, "series": ["Core-level shifts of the host's atoms around an interstitial guest next to a vacancy of O in orthorhombic Si₂N₂O"], "method": "Every value is calculated by DFT, and not measured, in the plane-wave PAW program VASP 6.6.1. The cell has 160 sites, on a lattice from r²SCAN in our DFT code, with one mean-value k-point, a cutoff of 410 eV and the PAW files H, N, O and Si_GW. The start is the lowest state of this charge in an earlier search of many sites, shapes and spins, in r²SCAN and HSE06. Its relaxation is in the meta-GGA r²SCAN, as a closed shell. That state's bonds, charges and core levels are used to choose at most three atoms, within 5.5 Å of the defect. On that structure, r²SCAN, the screened hybrid HSE06 and the GGA PBEsol give each one's binding energy as the difference of two total energies (ΔSCF), without and with a whole core hole. Its electron leaves the cell, the valence electrons relax, and the atoms and the other core electrons are held. The hole has no spin, and there is no spin–orbit coupling. Such an energy holds a constant of the PAW file, so only its shift is given, from a reference in the same supercell. Our own code aligns each cell with the perfect one by its far atoms' core levels, and takes out the potential of a charged defect's images, as Kumagai and Oba's point charges (Phys. Rev. B 89, 195205) in the crystal's calculated static permittivity. Bader charges are from critic2, with the smooth valence density summed in the whole density's basins, so they can differ from all-electron ones. The warm-ups start from neutral atoms' density, which in a charged cell draws a harmless warning from VASP's mixer (BRMIX).", "definitions": "A positive shift is to a higher binding energy. It's that between two peaks of one sample, with one Fermi level, in the limit of few defects. A defect that moves the Fermi level also moves all the peaks together, which isn't counted. A charged defect's own potential is counted, with no screening by free carriers or by a nearby defect of the other sign. The initial-state part is from the Kohn–Sham core level in the ground state, and the screening part is the rest, which is negative where the electrons screen the hole better than at the reference. The final state is the one that an SCF with a closed shell reached, and there are no satellites, widths or intensities. Few atoms lie beside a dilute defect, so a shift doesn't show that its peak could be seen. A small v is a vacancy.", "lab_check": "This method missed its lab check, whose mark was a mean miss of 25%. On 36 shifts of a host's atom with one or two known bonds changed, r²SCAN's mean miss was 0.63 eV, or 56% of the measured shifts' mean size (59% in HSE06 and 52% in PBEsol). Of the 34 that were measured at 0.3 eV or more, it gave 33 the right sign and 1 almost no shift, but it gave the smaller shift of Si–H in silicon the wrong sign. All are lines of O, C, Si, Ge or As, so no metal's line was checked, and none was measured at a lone defect in a bulk crystal. They are of the same bond at a surface, at an interface or in a film, where its strain, screening and charge differ. Our shift was too large in 13 of the 14 where our defect was charged (mostly O–H), and too small in 15 of the 22 where it was neutral. On 6 shifts between two forms of a guest, mostly in heavily doped or implanted samples, r²SCAN's mean miss was 2.55 eV (89%), with every sign right. Most of that miss is from two shifts in SiO₂ between forms of opposite charge, which it made about 2.5 times too large.", "known_error": "In our tests in r²SCAN, a cell about twice as large moved 35 shifts at 16 charged defects by a mean 0.02 eV (1.5% of their mean size) and at most 0.08, and 12 shifts at 6 neutral ones by a mean 0.04 eV (6%) and at most 0.15, at a deep defect in silicon. A cutoff of 600 eV with harder PAW files for the light elements moved 20 shifts by a mean 0.01 eV (0.7%). Like atoms' core levels in the perfect cells differ by up to 0.04 eV, and mostly by under 0.01, so a shift of under 0.1 eV means little. Searching 61 defects again, with three times the random moves, found a lower state at 7 of their 183 stable charges (4%).", "notes": ["The H fills the vacancy, so this is simply H on that site.", "H has no core level.", "In our tests on a few gas molecules, the frozen core of this PAW file for Si made Si 2p shifts about 10% larger than all-electron ΔSCF's in PySCF with bonds to F or Cl, and about 20% with bonds to O."], "lines": [{"line": "Si 2p", "atom": "Si2", "which": "the Si whose bonds the defect changes most, or one of several such, which is on or near a site of its own, 1.7 Å from the nearest part of the defect", "neighbours_in_r²SCAN": "3 N at 1.69 Å and 1 H at 1.70 Å", "Bader_charge_in_r²SCAN_e": 2.96, "against": "the line of Si in the perfect crystal", "shift_eV": {"r²SCAN": 0.81, "HSE06": 0.93, "PBEsol": 0.79}, "agreement_between_methods": "The three methods agree on the sign. They span 0.14 eV, or 17% of their mean size.", "parts_in_r²SCAN_eV": {"initial_state": 1.18, "screening": -0.37}, "alignment_and_images_included_in_r²SCAN_eV": 0.51, "reference_sites_in_r²SCAN": [{"neighbours": "1 O at 1.63 Å and 3 N at 1.72 to 1.73 Å", "Bader_charge_e": 3.13}]}, {"line": "N 1s", "atom": "N4", "which": "of the N at and around the defect, the one with the largest initial-state shift, which is on or near a site of its own, 2.6 Å from the nearest part of the defect", "neighbours_in_r²SCAN": "3 Si at 1.69 to 1.75 Å", "Bader_charge_in_r²SCAN_e": -2.29, "against": "the line of N in the perfect crystal", "shift_eV": {"r²SCAN": 0.97, "HSE06": 0.98, "PBEsol": 0.93}, "agreement_between_methods": "The three methods agree on the sign. They span 0.05 eV, or 5% of their mean size.", "parts_in_r²SCAN_eV": {"initial_state": 1.13, "screening": -0.16}, "alignment_and_images_included_in_r²SCAN_eV": 0.5, "reference_sites_in_r²SCAN": [{"neighbours": "3 Si at 1.72 to 1.73 Å", "Bader_charge_e": -2.31}]}, {"line": "O 1s", "atom": "O10", "which": "of the O at and around the defect, the one with the largest initial-state shift, which is on or near a site of its own, 3.2 Å from the nearest part of the defect", "neighbours_in_r²SCAN": "2 Si at 1.62 Å", "Bader_charge_in_r²SCAN_e": -1.64, "against": "the line of O in the perfect crystal", "shift_eV": {"r²SCAN": 0.66, "HSE06": 0.67, "PBEsol": 0.65}, "agreement_between_methods": "The three methods agree on the sign. They span 0.02 eV, or 3% of their mean size.", "parts_in_r²SCAN_eV": {"initial_state": 0.66, "screening": 0.0}, "alignment_and_images_included_in_r²SCAN_eV": 0.49, "reference_sites_in_r²SCAN": [{"neighbours": "2 Si at 1.63 Å", "Bader_charge_e": -1.64}]}], "structure_in_r²SCAN": {"shape": "One H lies on a 2-fold site of O, with 2 Si at 1.70 Å.", "largest_force_eV_per_Å": 0.02, "triplet_above_the_closed_shell_at_this_structure_and_k_point_eV": 4.25, "nearest_and_most_shifted_atoms": {"columns": "atom, x, y and z (Å from the defect's middle), Bader charge (e), and initial-state shift (eV; N 1s, O 1s and Si 2p) from its own site in the perfect crystal, or for one of the defect's own atoms from its reference", "rows": ["H1 0.000 -0.071 -0.049 -0.71 –", "Si2 1.673 -0.302 -0.220 +2.96 +1.18", "Si3 -1.673 -0.301 -0.219 +2.96 +1.18", "N4 2.411 0.997 0.567 -2.29 +1.13", "N5 -2.415 0.995 0.569 -2.29 +1.12", "N6 -1.920 -1.786 0.556 -2.29 +1.05", "N7 1.924 -1.786 0.557 -2.29 +1.05", "N8 -1.927 -0.401 -1.885 -2.29 +1.04", "N9 1.927 -0.404 -1.885 -2.29 +1.04", "O10 0.001 -2.239 -2.367 -1.64 +0.66", "O11 0.002 -2.251 2.469 -1.64 +0.66", "Si12 -1.572 -1.926 2.250 +3.13 +0.68", "Si13 1.576 -1.927 2.251 +3.13 +0.68", "N14 -1.928 -0.407 2.985 -2.31 +0.62", "N15 1.929 -0.407 2.984 -2.31 +0.62", "Si16 -1.568 -1.934 -2.643 +3.13 +0.66"]}, "primitive_cell_Å": ["0.0000 0.0000 4.8559", "4.4423 2.7505 0.0000", "-4.4423 2.7505 0.0000"], "supercell_matrix": [[-2, 2, 1], [-2, -2, -1], [0, -2, 1]], "nearest_image_Å": 13.5}, "run_times": ["r²SCAN relaxation in VASP, with core levels and a triplet's single point (160 atoms): 1,384 s on 16 vCPUs (AMD EPYC).", "r²SCAN relaxation of the perfect cell in VASP, with core levels (160 atoms): 292 s on 16 vCPUs (AMD EPYC).", "r²SCAN single point in VASP, and its Bader charges in critic2, 2 runs (160 atoms): 225 to 393 s each on 16 vCPUs (AMD EPYC).", "r²SCAN single points without a core hole and with each, in VASP, from a semilocal warm-up, 4 runs (160 atoms): 330 to 745 s each on 16 vCPUs (AMD EPYC, Intel Xeon).", "HSE06 single point without a core hole, in VASP, from a semilocal warm-up, 2 runs (160 atoms): 815 to 838 s each on 16 vCPUs (AMD EPYC).", "HSE06 single point with a core hole, in VASP, from a semilocal warm-up, 6 runs (160 atoms): 564 to 964 s each on 16 vCPUs (AMD EPYC, Intel Xeon).", "PBEsol single points without a core hole and with each, in VASP, from a semilocal warm-up, 4 runs (160 atoms): 149 to 392 s each on 16 vCPUs (AMD EPYC).", "PBEsol single point without a core hole, in VASP, from a semilocal warm-up (160 atoms): 70 s on 16 vCPUs (AMD EPYC)."]}